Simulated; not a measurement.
{"step": "SiI3CH2CHCH2* → CH2CHCH2* + SiI3*", "face": "NiSi(111)", "about": "Part of a network of reactions for the thermal atomic layer deposition of NiSi on itself. The slab was cut from the crystal at rev-vdW-DF2's lattice (a = 5.156, b = 3.364, c = 5.600 Å), and is 8.2 Å thick, with its lowest 57% of atoms held and Ni and Si outermost. In rev-vdW-DF2 it had the lowest surface energy, by only 1 to 3%, of 39 endings of 9 low-index faces that aren't polar, each in its smallest cell, at chemical potentials midway between those of the film's equilibria with its two neighbouring solids. In rev-vdW-DF2's tests of this slab with Cl, CO and an adatom, a finer k-mesh than the energies' moved an energy of adsorption by up to 0.01 eV (0.8%), a wider cell (where the site was the same) by 0.009 eV (0.7%), and more held layers by 0.03 eV (2.3%), where the percentages are of those energies' mean size.", "method": "Plane-wave PAW DFT in our DFT code. rev-vdW-DF2 made the structures and vibrations, from starts that learned potentials proposed, and r²SCAN+rVV10, optB88-vdW and RPBE are single points on those structures. optB88-vdW is close kin to rev-vdW-DF2, so their agreement shows little, and RPBE has no dispersion, so it binds large fragments too weakly. A star marks what is adsorbed. Each fragment is alone in its cell on a clean face, where a film that grows is crowded and rough. Energies are electronic, with no zero-point energy unless they say so. The slab is Ni42Si48, with its lowest 51 atoms held, in a cell of 1.16 nm² by 27.5 Å, with a dipole correction. Its k-mesh is 2×2 shifted for structures and 3×3 shifted for energies, which are extrapolated from a Gaussian smearing of 0.2 eV. Each energy had a search for lower electronic states. rev-vdW-DF2's also tested for a magnet, and the other methods have spin only where it found one. Wavenumbers are with the slab held still, so by the reduced mass the stretch of a bond to one of its atoms is too low, by up to about half where that atom is much the lighter. Reactants and products are each at their lowest found, and apart, from runs that aren't among those timed here. For a metal complex that any cycle doses, a whole silane, H2, O2, O3 and N2O, that is only among the forms in which it lands from the gas. Free molecules and solids were relaxed in rev-vdW-DF2 too, in cells and meshes of their own, and each method has one cutoff for them and the slab. Atoms count as bonded within 1.22 times the sum of their covalent radii plus 0.1 Å, and hollows of different stacking aren't told apart.", "search": "The learned potential PET-MAD began 18 scans and 40 guesses with the bonds half made, and refined the lowest, which it also tried at 24 other places. Another learned potential climbed from 32 copies of the lowest tops. DFT tried 5 of the lowest paths, and a lower one may exist. Moves between sites and conformers are taken to be faster than the step. One calculator jumped between all these structures, which is the likely cause of any warning on its trajectory's energy.", "known_errors": ["Against 15 barriers of small molecules on Ru, Rh, Ir and NiAl, derived from measurements (three are those of functionals that match molecular beams, one of them RPBE), the mean absolute error was 0.41 eV (46% of the mean size) in rev-vdW-DF2, 0.50 (55%) in r²SCAN+rVV10, 0.35 (39%) in optB88-vdW and 0.16 (18%) in RPBE. On average rev-vdW-DF2 put the 7 from the gas 0.56 eV (77%) too low, the 5 splittings on the surface 0.29 eV (31%) too low and the 3 recombinations 0.28 eV (22%) too high. In rev-vdW-DF2, 29 differences between them of over 0.2 eV (0.87 on average) were 58% off, and 86% had the right sign. So rev-vdW-DF2 missed our pass mark (0.2 eV and 25%, with differences under 50% off and 85% right in sign). RPBE met it. Trends between faces are barely tested. No measured case had a halogen, a precursor or a large ligand, or was on Mo or a silicide.", "A random 162 steps were searched again on PET-MAD alone, about three times as hard and from another seed. In rev-vdW-DF2 its top was over 0.1 eV lower (about 14% of a typical barrier) in 24, and that much higher in 11. Only 10 of the lower ones were converged saddles that lead to the products, and those were at most 0.5 eV lower.", "As a test of the program alone, VASP made r²SCAN+rVV10 single points on the same structures for 1099 steps of smaller fragments without spin. Its barriers differed from our DFT code's by a mean 0.004 eV (0.6% of their mean size), and by at most 0.03."], "outcome": "The top is a saddle that was converged on DFT's forces, with a negative curvature along its mode. DFT relaxations from its two sides gave the structures before and after it. Those could stop at 0.05 eV/Å, so either may be a shelf and no true minimum.", "top_above_the_reactants_eV": {"rev-vdW-DF2": 1.28, "r²SCAN+rVV10": 1.53, "optB88-vdW": 1.25, "RPBE": 1.26, "range": "0.28 eV, 21% of their mean size (0.28 eV without RPBE)"}, "top_above_the_free_molecule_eV": {"rev-vdW-DF2": -0.65, "r²SCAN+rVV10": -0.61, "optB88-vdW": -0.75, "RPBE": 0.84, "range": "1.59 eV, 223% of their mean size (0.14 eV without RPBE)", "signs": "differ, but only by RPBE's"}, "reaction_energy_eV": {"rev-vdW-DF2": -1.45, "r²SCAN+rVV10": -1.58, "optB88-vdW": -1.34, "RPBE": -1.12, "range": "0.46 eV, 34% of their mean size (0.24 eV without RPBE)", "signs": "agree"}, "rates": {"about": "By transition-state theory, at kT/h over the highest in free energy of the top and the two sides, with no tunnelling, diffusion or count of equivalent paths. Where two fragments meet, a constant is per site, and is to be multiplied by both coverages. The adsorbate's atoms vibrate harmonically on a rigid slab, with imaginary modes and those under 50 cm⁻¹ raised to that, which understates the entropy of what is loosely bound.", "°C": [200, 300, 400], "forward": {"rev-vdW-DF2_zero_point_change_to_the_top_eV": -0.07, "rev-vdW-DF2_prefactor_over_the_top_at_300_°C_per_s": "7.8e+13", "log10_rate_constant_per_s": {"rev-vdW-DF2": [0.9, 3.2, 4.9], "r²SCAN+rVV10": [-1.8, 1.0, 3.0], "optB88-vdW": [1.1, 3.4, 5.1], "RPBE": [1.0, 3.4, 5.0], "range": [2.9, 2.4, 2.1], "range_without_RPBE": [2.9, 2.4, 2.1]}}, "backward": {"rev-vdW-DF2_zero_point_change_to_the_top_eV": -0.05, "rev-vdW-DF2_prefactor_over_the_top_at_300_°C_per_s": "7.4e+13", "log10_rate_constant_per_s": {"rev-vdW-DF2": [-14.7, -9.7, -6.1], "r²SCAN+rVV10": [-18.8, -13.0, -8.9], "optB88-vdW": [-13.4, -8.6, -5.2], "RPBE": [-11.1, -6.7, -3.6], "range": [7.7, 6.3, 5.3], "range_without_RPBE": [5.4, 4.4, 3.7]}}, "from_the_gas": {"about": "Of an ideal gas that is trapped at every collision, and then either leaves or takes this step, on 15 sites a nm².", "collisions_per_site_and_s_at_10_Pa": [3800.0, 3500.0, 3200.0], "log10_chance_per_collision": {"rev-vdW-DF2": [-0.1, -0.6, -1.2], "r²SCAN+rVV10": [-0.2, -0.8, -1.4], "optB88-vdW": [0.0, -0.1, -0.6], "RPBE": [-15.2, -13.5, -12.3], "range": [15.2, 13.4, 11.7], "range_without_RPBE": [0.2, 0.7, 0.8]}}}, "in_rev-vdW-DF2": {"apart": {"SiI3CH2CHCH2*": "C to 1 Si (×2)", "CH2CHCH2*": "C to 1 Si (×3)", "SiI3*": "Si to 1 Ni; I to 1 Si"}, "along_the_path": {"before": {"eV_against_the_top_on_the_structures_mesh": -1.11, "parting_C6–Si9_Å": 1.9, "bonded": "C to 1 Si (×2)"}, "top": {"eV_against_the_top_on_the_structures_mesh": 0.0, "parting_C6–Si9_Å": 2.56, "bonded": "C to 1 Si; I to 1 Si"}, "after": {"eV_against_the_top_on_the_structures_mesh": -0.5, "parting_C6–Si9_Å": 4.66, "bonded": "C to 1 Si; I to 1 Si"}}, "at_the_top": {"bonds_to_the_slab_Å": {"C1–Si(s)": [1.94], "I10–Si(s)": [2.64]}, "own_bonds_Å": {"C1–C4": 1.49, "C4–C6": 1.39, "Si9–I10": 2.94, "Si9–I11": 2.54, "Si9–I12": 2.54}, "bader_charge_e": -0.93, "bader_charges_e": {"C1": -0.61, "C4": -0.12, "C6": -0.11, "Si9": 0.87, "I10": -0.34, "I11": -0.4, "I12": -0.41}, "work_function_eV": {"clean": 4.92, "with_it": 4.92}, "largest_move_of_a_slab_atom_Å": 0.11, "wavenumbers_cm-1": "136i 15 19 25 31 36 54 59 82 97 117 158 168 186 275 288 339 351 559 655 708 828 927 948 1007 1068 1157 1248 1351 1386 1483 2902 2975 2995 3017 3099", "structure_Å": "C1 0.00 0.00 1.89; H2 0.29 -0.92 2.42; H3 0.52 0.85 2.37; C4 -1.47 0.22 1.87; H5 -1.78 1.05 1.24; C6 -2.40 -0.20 2.81; H7 -3.47 -0.13 2.57; H8 -2.14 -0.92 3.59; Si9 -2.84 1.99 4.06; I10 -5.11 3.05 2.52; I11 -1.01 3.51 3.16; I12 -3.51 2.98 6.30; Si(s) 0.65 -0.01 0.06; Si(s) -4.57 3.14 -0.05"}}, "notes": ["SiI3CH2CHCH2* is taken as it lands from the gas, with no full bond from its Si to the slab. A form with one may be much lower, and may be the one in which it lands on another face."], "run_times": ["a search for a fragment's poses with the learned potential PET-MAD (102 atoms): 1,088 s on 16 vCPUs (Intel Xeon).", "a search for a step's saddles with the learned potential PET-MAD (102 atoms): 1,956 s on 16 vCPUs (AMD EPYC).", "rev-vdW-DF2 search for a saddle and its ends in our DFT code, with the learned potential PET-MAD choosing the steps, 2 runs (102 atoms): 512 to 16,370 s each on 16 vCPUs (AMD EPYC, Intel Xeon).", "rev-vdW-DF2 relaxation of a slab in our DFT code (90 atoms): 40 s on 16 vCPUs (AMD EPYC).", "rev-vdW-DF2 single point on a slab in our DFT code, with a search for lower electronic states, 3 runs (90 to 102 atoms): 25 to 309 s each on 16 vCPUs (AMD EPYC).", "r²SCAN+rVV10 single point on a slab in our DFT code, with a search for lower electronic states, 2 runs (90 to 102 atoms): 164 to 171 s each on 16 vCPUs (AMD EPYC).", "optB88-vdW single point on a slab in our DFT code, with a search for lower electronic states, 2 runs (90 to 102 atoms): 38 to 69 s each on 16 vCPUs (AMD EPYC).", "RPBE single point on a slab in our DFT code, with a search for lower electronic states, 2 runs (90 to 102 atoms): 40 to 155 s each on 16 vCPUs (AMD EPYC, Intel Xeon).", "searches for saddles and their ends with a learned potential, and not DFT (102 atoms): 10 s on one shared H100.", "rev-vdW-DF2 force constants of an adsorbate by finite differences in our DFT code, 2 runs (102 atoms): 576 to 854 s each on 16 vCPUs (AMD EPYC, Intel Xeon)."]}